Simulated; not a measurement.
{"material": "amorphous Ge₃₅Ga₁₈Te₂₆Se₂₁", "family": "selector and phase-change alloys", "design": {"base": "Ge", "second": "Te", "second_percent": 26, "third": "Ga", "third_percent": 18, "fourth": "Se", "fourth_percent": 21}, "nominal_atomic_percent": {"Ga": 18.0, "Ge": 35.0, "Se": 21.0, "Te": 26.0}, "method": "One cell of this glass, which learned potentials quenched from the melt and DFT then relaxed. One cell's values scatter about the glass's. The melts were cooled under a load, which was chosen to bring six trial glasses near their measured densities. So fast a quench leaves more disorder than a real glass has, and the composition may really crystallise or unmix. VASP then calculated the cells in r²SCAN+rVV10 at one k-point, without spin. A learned potential proposes how the ions follow a strain or a field, and directions in which it slides are pinned. That can leave one cell's modulus a fifth too high. The moduli are Voigt's averages, an upper bound. Neighbours are counted within 0.4 Å of the sum of their covalent radii but not across four-membered rings, and their means are over the atoms. The mean bond length averages each kind of bond's median. The formation energy is from the elements' crystals and molecules, with no correction. The electrons' responses are plain r²SCAN's. The spectrum is of independent electrons on a finer mesh, with the empty bands raised by HSE06's shift. Tauc's line is fitted where α is 100,000 to 400,000 per cm. The index is at 1550 nm, from that spectrum alone. The index leaves out the defects' absorption, below the Tauc gap or under 0.25 eV in r²SCAN. A nearly gapless cell's index can be a fifth from the others'.", "check_against_measurements": {"summary": "Against measurements on chalcogenide films and glasses, this method's mean error, and its root-mean-square error in a change, were: density 3% low and 4% (32 cases, and 1 with no value); Young's modulus 14% low and 20% (32 cases); index 7% high and 11% (18 cases); dielectric constant κ 4% high and 24% (8 cases, and 2 with no value); Tauc gap 22% low and 29% (27 cases). Over amorphous materials of all sorts, they were 1% high and 2% for 50 bond lengths, and 1% high and 13% for 53 coordination numbers. Between like materials the Tauc gap did no better than predicting no change. There were too few cases to judge dielectric constant κ. No formation energy or thermal conductivity was compared.", "properties": {"density": {"bar": "met", "least_change_taken_as_resolved": "10%"}, "Young's modulus": {"bar": "missed, with an error in a change of 20%, against a bar of 13% and 44% for predicting no change", "least_change_taken_as_resolved": "22%"}, "refractive index": {"bar": "missed, with an error in a change of 11%, against a bar of 3.5% and 22% for predicting no change", "least_change_taken_as_resolved": "13%"}, "mean bond length": {"bar": "missed, with an error in a change of 2.7% among films, against a bar of 2% and 22% for predicting no change", "least_change_taken_as_resolved": "4%"}, "mean coordination number": {"bar": "missed, with an error in a change of 13% (15% among films), against a bar of 10% and 69% for predicting no change", "least_change_taken_as_resolved": "17%"}}, "failed": {"Tauc gap, between like materials": "an error in a change of 29%, against a bar of 9% and 24% for predicting no change"}}, "atoms_in_the_cell": {"Ga": 18, "Ge": 35, "Se": 21, "Te": 26}, "density_g_per_cm3": 5.21, "youngs_modulus_gpa": 38.261, "mean_coordination": 3.26, "mean_bond_length_angstrom": 2.582, "formation_energy_ev_per_atom": -0.149, "refractive_index": 4.171, "tauc_gap_ev": 0.475, "bulk_modulus_gpa": 27.287, "shear_modulus_gpa": 15.107, "hse06_gap_between_levels_at_gamma_ev": 0.777, "failures": ["It gave no response to a field. The electrons didn't reach self-consistency."], "structure_from_the_learned_potential": {"cubic_cell_side_angstrom": 14.208, "positions_angstrom": {"Ga": [[4.751, 2.885, 1.213], [3.525, 6.465, 6.909], [7.912, 7.274, 0.704], [13.54, 4.939, 9.421], [8.356, 11.84, 6.016], [10.911, 0.974, 9.999], [2.819, 3.205, 4.717], [12.178, 7.662, 7.097], [12.751, 11.184, 4.668], [9.2, 2.247, 1.461], [5.103, 9.968, 1.291], [11.388, 8.182, 10.799], [6.37, 3.586, 7.956], [11.66, 11.358, 8.532], [12.265, 0.334, 6.499], [6.143, 13.237, 7.832], [5.549, 5.911, 10.173], [11.626, 3.78, 6.616]], "Ge": [[2.674, 4.231, 0.757], [1.732, 0.216, 2.187], [11.299, 11.544, 12.635], [9.761, 12.289, 2.405], [3.083, 8.427, 11.106], [3.44, 0.812, 0.446], [10.914, 5.938, 1.016], [13.398, 6.185, 12.57], [12.688, 0.62, 13.937], [8.33, 5.656, 3.972], [10.258, 1.009, 13.806], [2.902, 6.663, 1.25], [6.824, 4.353, 5.559], [4.076, 7.347, 13.296], [2.83, 13.604, 4.305], [4.321, 6.339, 3.44], [13.518, 5.781, 0.874], [9.599, 7.842, 4.602], [3.746, 12.734, 10.526], [14.077, 13.977, 12.061], [0.128, 0.524, 8.098], [1.944, 1.007, 12.688], [1.34, 8.961, 4.735], [5.47, 9.91, 5.741], [11.98, 0.943, 3.981], [7.429, 3.812, 12.489], [13.351, 14.122, 2.064], [14.044, 11.493, 11.524], [4.716, 13.028, 14.112], [5.046, 12.254, 4.504], [5.86, 1.467, 11.181], [1.167, 3.254, 13.22], [2.382, 10.867, 11.625], [0.963, 8.779, 9.513], [9.883, 4.307, 2.599]], "Se": [[12.812, 8.752, 4.987], [6.739, 1.201, 8.865], [11.055, 12.224, 6.233], [13.086, 3.013, 13.925], [6.957, 2.188, 0.363], [0.037, 6.882, 8.122], [3.968, 12.308, 8.21], [6.719, 5.805, 2.14], [10.822, 9.064, 8.547], [7.613, 11.378, 8.192], [10.576, 5.861, 7.021], [9.654, 0.504, 3.295], [7.632, 4.842, 9.6], [5.028, 5.235, 12.495], [12.357, 11.859, 2.306], [9.574, 2.037, 11.747], [9.136, 5.815, 13.388], [13.274, 1.383, 10.379], [6.229, 8.714, 13.774], [6.773, 13.771, 5.471], [13.616, 8.48, 11.764]], "Te": [[11.397, 5.457, 10.863], [2.646, 1.124, 6.286], [5.998, 6.782, 6.127], [9.169, 12.829, 13.991], [10.217, 12.654, 10.308], [4.083, 9.053, 3.523], [2.742, 8.957, 7.137], [7.838, 9.978, 4.237], [1.282, 5.069, 11.292], [14.087, 3.33, 7.43], [6.257, 12.3, 1.977], [3.178, 1.194, 10.393], [6.146, 12.948, 11.788], [9.717, 9.4, 12.306], [12.051, 3.61, 3.948], [1.255, 2.811, 2.629], [10.05, 8.321, 1.919], [0.693, 8.099, 1.193], [1.08, 11.771, 5.273], [10.147, 1.73, 7.511], [5.289, 2.823, 3.886], [2.914, 11.075, 0.04], [1.916, 5.668, 4.99], [3.828, 4.461, 8.644], [5.394, 8.472, 9.869], [14.205, 11.732, 8.843]]}}, "structure_relaxed_by_dft": {"cubic_cell_side_angstrom": 14.088, "positions_angstrom": {"Ga": [[4.59, 2.698, 1.127], [3.536, 6.54, 6.907], [7.793, 7.247, 0.656], [13.489, 5.008, 9.367], [8.457, 11.436, 5.991], [10.808, 0.958, 9.858], [2.717, 3.23, 4.787], [12.089, 7.561, 6.956], [12.631, 10.919, 4.505], [8.992, 2.169, 1.429], [4.987, 10.023, 1.359], [11.231, 8.049, 10.662], [6.399, 3.904, 8.028], [11.634, 11.213, 8.36], [12.15, 0.317, 6.324], [6.301, 12.46, 8.124], [5.532, 6.083, 10.268], [11.475, 3.735, 6.56]], "Ge": [[2.576, 4.158, 0.836], [1.907, 0.055, 2.424], [11.118, 11.328, 12.485], [9.551, 12.122, 2.345], [2.964, 8.408, 11.154], [3.404, 0.599, 0.507], [10.791, 5.849, 0.988], [13.193, 6.154, 12.52], [12.56, 0.538, 13.91], [8.221, 5.623, 3.922], [10.127, 0.928, 13.689], [2.806, 6.58, 1.322], [6.777, 4.435, 5.561], [3.996, 7.323, 13.305], [3.758, 0.251, 4.137], [4.237, 6.309, 3.423], [13.384, 5.671, 0.901], [9.501, 7.749, 4.537], [3.847, 12.584, 10.405], [13.907, 13.878, 11.964], [0.092, 0.548, 7.948], [1.911, 0.922, 12.647], [1.272, 8.964, 4.73], [5.589, 9.692, 5.781], [11.826, 0.885, 3.849], [7.348, 3.715, 12.256], [13.325, 13.858, 2.125], [13.922, 11.462, 11.312], [4.844, 12.872, 13.833], [5.091, 12.249, 4.73], [5.928, 1.587, 10.837], [1.127, 3.173, 13.152], [2.341, 10.867, 11.64], [1.039, 8.853, 9.412], [9.741, 4.23, 2.557]], "Se": [[12.603, 8.485, 4.763], [6.481, 1.579, 8.5], [10.965, 12.031, 6.069], [12.917, 2.947, 13.853], [6.815, 2.06, 0.273], [0.104, 6.928, 8.019], [3.909, 12.164, 8.057], [6.617, 5.75, 2.07], [10.75, 8.948, 8.406], [7.662, 10.464, 7.995], [10.443, 5.805, 7.014], [9.43, 0.474, 3.254], [7.671, 5.196, 9.647], [5.002, 5.233, 12.513], [12.121, 11.661, 2.178], [9.334, 1.869, 11.593], [9.075, 5.794, 13.231], [13.137, 1.435, 10.276], [6.13, 8.775, 13.713], [7.016, 13.438, 5.883], [13.385, 8.424, 11.708]], "Te": [[11.268, 5.346, 10.719], [2.627, 1.149, 6.349], [6.082, 6.884, 6.331], [8.98, 12.641, 13.806], [10.158, 12.509, 10.078], [4.025, 9.032, 3.56], [2.729, 9.017, 7.143], [7.742, 9.811, 4.069], [1.279, 5.085, 11.302], [13.941, 3.385, 7.375], [6.118, 12.306, 2.098], [3.13, 1.092, 10.335], [6.472, 12.947, 10.825], [9.448, 9.281, 12.018], [11.922, 3.569, 3.917], [1.198, 2.726, 2.679], [9.959, 8.259, 1.835], [0.597, 8.016, 1.277], [0.938, 11.674, 4.965], [10.013, 1.66, 7.387], [5.213, 2.81, 3.856], [2.761, 11.106, 0.201], [1.892, 5.697, 5.018], [3.838, 4.637, 8.702], [5.314, 8.635, 10.0], [0.078, 11.684, 8.608]]}}, "run_times": ["melt and quench on a learned NEP in LAMMPS, and an anneal on PET-MAD-S 1.6, 6 runs (100 atoms): 764 to 912 s each on 4 vCPUs (Intel Xeon).", "r²SCAN+rVV10 relaxation in VASP, 6 runs (100 atoms): 477 to 1,289 s each on 16 vCPUs (AMD EPYC, Intel Xeon).", "r²SCAN response to a field in VASP, with no result, 2 runs: 3,133 to 3,831 s each on 16 vCPUs (Intel Xeon).", "r²SCAN+rVV10 elastic constants in VASP, 6 runs (100 atoms): 600 to 1,049 s each on 16 vCPUs (AMD EPYC, Intel Xeon).", "HSE06 levels in VASP, 4 runs (100 atoms): 145 to 201 s each on 16 vCPUs (AMD EPYC, Intel Xeon).", "r²SCAN optical spectrum in VASP, 4 runs (100 atoms): 348 to 797 s each on 16 vCPUs (AMD EPYC, Intel Xeon).", "r²SCAN response to a field in VASP, 2 runs (100 atoms): 1,353 to 1,869 s each on 16 vCPUs (AMD EPYC, Intel Xeon).", "r²SCAN+rVV10 force constants in VASP, 2 runs (100 atoms): 410 to 474 s each on 16 vCPUs (AMD EPYC, Intel Xeon)."]}